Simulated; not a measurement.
{"formula": "Tl2SeO4", "space_group": "Pnma", "property": "dielectric response", "method": {"name": "r²SCAN perturbation theory, at 0 K", "program": "dft", "known_error": "In our tests against measurements, in r²SCAN, electronic permittivities of main-group and closed-shell compounds were typically 4% too high (65 crystals), and static ones from 20 to 40 were 16% off (20, mostly measured at room temperature)."}, "notes": ["The indices and the reflectance, at normal incidence, hold well below the gap and above the vibrations, and the polarisability is by Clausius and Mossotti's relation. A single permittivity is a mean over directions, and the single index and the reflectance follow from the mean electronic permittivity. The principal indices are listed lowest first, and the birefringence is their spread.", "Tensors have x along a and y in the plane of a and b, and a Born tensor is that of the atom at its site's listed position, with a row for each direction of the field. An element's sites are numbered in the structure's order.", "The listed frequencies are harmonic, at Γ and transverse, with each degenerate set given once. Stability away from Γ wasn't calculated.", "The values leave out spin–orbit coupling.", "The remaining notes are on the crystal's structure and ground state.", "The gap in r²SCAN is typically 20 to 30% too narrow, by our tests.", "With spin–orbit coupling a gap in r²SCAN is usually too narrow, so it needn't be nearer the real one than the gap without."], "caution": "Some of these results are doubtful; see the notes after them.", "structure": {"cell": {"a": 8.008, "b": 5.874, "c": 11.257}, "sites": [["Tl", "4c", 0.0153, 0.25, 0.2226], ["Tl", "4c", 0.3252, 0.25, 0.9186], ["Se", "4c", 0.2933, 0.25, 0.5712], ["O", "4c", 0.2537, 0.25, 0.4265], ["O", "4c", 0.4953, 0.25, 0.5982], ["O", "8d", 0.2077, 0.0176, 0.6277]], "relaxed_in": "r²SCAN", "starting_structure": "a measured one from the Crystallography Open Database"}, "values": {"static_permittivity": 21.5, "electronic_permittivity": 3.78, "ionic_permittivity": 17.7, "refractive_index": 1.94, "principal_refractive_indices": [1.925, 1.949, 1.96], "birefringence": 0.035, "reflectance_below_the_gap": 0.103, "electronic_polarisability_Å3_per_formula_unit": 15.2, "static_permittivity_tensor": [[20.0, 0, 0], [0, 28.5, 0], [0, 0, 15.9]], "electronic_permittivity_tensor": [[3.8, 0, 0], [0, 3.84, 0], [0, 0, 3.7]], "born_charges_e": [{"site": "Tl1", "mean": 1.87, "tensor": [[2.02, 0, 0], [0, 1.69, 0], [0.03, 0, 1.9]]}, {"site": "Tl2", "mean": 1.84, "tensor": [[1.92, 0, -0.16], [0, 2.03, 0], [-0.12, 0, 1.58]]}, {"site": "Se", "mean": 3.5, "tensor": [[3.03, 0, 0.03], [0, 3.99, 0], [0.33, 0, 3.49]]}, {"site": "O1", "mean": -1.85, "tensor": [[-1.3, 0, 0.07], [0, -1.7, 0], [0.08, 0, -2.56]]}, {"site": "O2", "mean": -1.71, "tensor": [[-2.52, 0, -0.15], [0, -1.38, 0], [-0.24, 0, -1.22]]}, {"site": "O3", "mean": -1.83, "tensor": [[-1.57, -0.34, 0.06], [-0.31, -2.31, 0.32], [-0.05, 0.34, -1.6]]}], "infrared_active_frequencies_cm-1": [24, 29, 37, 37, 46, 49, 54, 55, 56, 66, 82, 82, 85, 87, 108, 125, 307, 310, 320, 373, 374, 382, 394, 407, 806, 815, 816, 820, 838, 848, 860], "permittivity_that_each_adds": [1.34, 0.0, 1.78, 0.01, 0.29, 0.11, 5.4, 1.39, 2.56, 0.02, 0.35, 2.09, 0.61, 0.28, 0.43, 0.0, 0.0, 0.0, 0.01, 0.26, 0.14, 0.14, 0.05, 0.03, 0.11, 0.0, 0.01, 0.14, 0.08, 0.01, 0.02], "other_optical_frequencies_cm-1": [15, 16, 17, 24, 24, 27, 30, 34, 35, 39, 41, 47, 53, 57, 58, 64, 69, 69, 74, 74, 78, 79, 79, 84, 88, 92, 97, 97, 116, 299, 304, 308, 311, 312, 372, 378, 381, 381, 384, 400, 416, 804, 813, 818, 818, 819, 825, 826, 843, 848], "highest_polar_longitudinal_frequency_cm-1": 883}, "measured": ["Measured: refractive index 1.959 (orthorhombic, at 589 nm, middle principal value).", "Measured: refractive index 1.949 (orthorhombic, at 589 nm, least principal value)."], "ground_state": {"method": "r²SCAN", "program": "dft", "energy_above_hull_meV_per_atom": 0, "magnetic_order": "none"}, "notes_on_the_results": {"notes": ["Of the 17.7 that the ions add to the mean permittivity, 5.40 comes from the vibration at 54 cm⁻¹ (kinetic energy 43% Tl, 33% O and 24% Se), 2.56 from that at 56 cm⁻¹ (47% O, 26% Tl and 26% Se) and 2.09 from that at 82 cm⁻¹ (39% O, 33% Se and 27% Tl). The lowest vibration that adds 0.1 or more is at 24 cm⁻¹ (61% Tl and 35% O), and adds 1.34. The polar vibrations' mean frequency, weighted by what each adds and taken over inverse squares, is 48 cm⁻¹.", "The lowest optical vibration's kinetic energy is 74% Tl and 20% O, and the highest one's 78% O and 21% Se.", "The lowest frequency is too near zero to tell whether the crystal would distort, since for such a vibration a real one under 20 cm⁻¹ can't be told from an imaginary one.", "The structure's symmetry forbids piezoelectricity.", "The remaining notes are on the crystal's structure and ground state.", "The ground state's band edges weren't searched for again with spin–orbit coupling, so its gap with that may be too wide."]}, "run_times": {"this_property": ["r²SCAN DFPT Γ-point phonons, permittivity and Born charges with their ground state (28 atoms, 16 k-points, further k-points of its own for the field's response): 77 s on 16 vCPUs (AMD EPYC)."]}}